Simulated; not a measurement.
{"formula": "Rb2TiTeO6", "space_group": "R3", "property": "relaxed structure and formation energy", "method": {"name": "r²SCAN", "program": "dft", "known_error": "On oxides and halides in our tests, it missed measured formation enthalpies by 0.07 eV per atom and volumes by 1% on average. Its competing phases and elements may have used any of our builds. Put on one zero, their energies agreed within 0.13 meV per atom in nine of ten, but about one magnetic run in fifty ended in another state."}, "notes": ["A learned potential took the relaxation's first steps, and DFT finished it. No distortion of lower symmetry was looked for, except any that an order of spins or orbitals brings, so the crystal may be unstable against one.", "The values with spin–orbit coupling rest on a further run, with no atom moved. All the others leave it out.", "The hull is built from a list of measured and predicted phases of these elements, in the same method. Most of those were relaxed by a learned potential and then loosely by DFT, which in a few left the potential's cell as it was.", "In our tests the cohesive energies of 22 transition metals missed by 0.4 eV per atom on average, and a compound carries its elements' errors in proportion.", "A label such as Rb1 counts that element's sites, in the structure's order.", "Our list of phases has no other structure of this formula, so none was compared.", "The gap in r²SCAN is typically 20 to 30% too narrow, by our tests."], "structure": {"cell": {"a": 5.356, "c": 19.239}, "sites": [["Rb", "3a", 0, 0, 0], ["Rb", "3a", 0, 0, 0.2756], ["Ti", "3a", 0, 0, 0.4733], ["Te", "3a", 0, 0, 0.8009], ["O", "9b", 0.0818, 0.3353, 0.4114], ["O", "9b", 0.0808, 0.7382, 0.5276]], "relaxed_in": "r²SCAN", "before_relaxation": {"source": "a calculated one, made by putting other elements into a structure from the Materials Project or the Crystallography Open Database and relaxing it with the learned potential PET-OMat", "space_group": "R3", "cell": {"a": 5.433, "c": 19.485}, "sites": [["Rb", "3a", 0, 0, 0], ["Rb", "3a", 0, 0, 0.2696], ["Ti", "3a", 0, 0, 0.4701], ["Te", "3a", 0, 0, 0.7987], ["O", "9b", 0.0868, 0.3341, 0.4085], ["O", "9b", 0.088, 0.7474, 0.5258]]}}, "values": {"formation_energy_eV_per_atom": -2.075, "energy_above_hull_meV_per_atom": 9, "cohesive_energy_eV_per_atom": 4.62, "band_gap_eV": 2.73, "gap_is_direct": true, "least_direct_gap_eV": 2.73, "density_g_per_cm3": 4.61, "volume_Å3_per_atom": 15.93, "magnetic_order": "none", "formation_energy_with_spin_orbit_eV_per_atom": -2.069, "band_gap_with_spin_orbit_eV": 2.73, "least_direct_gap_with_spin_orbit_eV": 2.73, "dimensions_of_bonding": 3, "is_polar": true, "nearest_neighbours_Å": {"Te–O": 1.93, "Ti–O": 1.96, "Rb–O": 2.68}, "neighbours": {"Rb1": "6 O (3 at 2.68 and 3 at 3.11 Å) [3 more O at 3.48 Å]", "Rb2": "6 O (3 at 2.69 and 3 at 3.08 Å) [3 more O at 3.53 Å]", "Ti": "6 O (3 at 1.96 and 3 at 2.01 Å)", "Te": "6 O (3 at 1.93 and 3 at 1.96 Å)", "O1": "1 Te at 1.93 Å, 1 Ti at 2.01 Å (Te–O–Ti 103°) and 2 Rb at 2.68 and 3.08 Å", "O2": "1 Te at 1.96 Å, 1 Ti at 1.96 Å (Te–O–Ti 104°) and 2 Rb at 2.69 and 3.11 Å"}, "shortest_distances_of_other_pairs_Å": {"Rb–Rb": 3.29, "Rb–Ti": 3.8}, "lowest_mixture_of_other_formulas": [{"formula": "Rb2TeO4", "space_group": "P4_122", "share_of_atoms": 0.467, "formation_energy_eV_per_atom": -1.517, "structure_is_by_analogy": true}, {"formula": "Rb2Ti4O9", "space_group": "C2/m", "share_of_atoms": 0.333, "formation_energy_eV_per_atom": -3.107, "structure_is_from": "Alexandria"}, {"formula": "Rb2TiTe3O12", "space_group": "R-3m", "share_of_atoms": 0.2, "formation_energy_eV_per_atom": -1.705, "structure_is_from": "the Materials Project"}], "energy_above_that_mixture_meV_per_atom": 9}, "notes_on_the_results": {"notes": ["Through its 6 O, Ti shares edges with 3 Te. Through its 6 O, Te shares edges with 3 Ti. That count leaves out Rb.", "The formation energy is relative to bcc Rb, ω-Ti (lower in r²SCAN than its usual form), trigonal Te and O₂ molecules.", "No moments survive from a start with parallel spins.", "The band gap is direct, at Γ."]}, "run_times": {"relaxation_and_ground_state": ["r²SCAN single point, 3 runs (10 atoms): from 6 s (49 k-points) to 9 s (245 k-points) on 4 vCPUs (Intel Xeon), summing to 24 s.", "r²SCAN relaxation (10 atoms, 81 k-points, 6 steps): 19 s on 4 vCPUs (Intel Xeon Platinum 8259CL).", "r²SCAN single point with band energies, 2 runs (10 atoms, 81 k-points): 6 s (bands at 3 k-points) and 27 s (bands at 68 k-points) on 4 vCPUs.", "r²SCAN+SOC single point with band energies (10 atoms, 49 k-points, bands at 9 k-points): 28 s on 4 vCPUs (Intel Xeon Platinum 8259CL).", "Together these used 6.9 vCPU-minutes."]}}